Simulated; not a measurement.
{"formula": "TlFeScCl6", "space_group": "C2", "property": "refractive index and optical absorption", "method": {"name": "r²SCAN+U+rVV10 by independent particles, moved to HSE06's gap, without excitons, local fields, phonons or spin–orbit coupling", "program": "dft", "known_error": "We have no test on magnets, and in our tests on 54 other crystals with direct gaps over 1.2 eV, it missed the refractive index measured below the gap by 3% on average."}, "notes": ["In a magnet one shift for all transitions is crude, and those within an ion's own shell, which colour many such crystals, are missing. If p, d or f levels of Tl form a band edge, spin–orbit coupling mixes them, which can brighten a weak or forbidden transition, though not one that parity forbids, and can shrink the spread between polarisations.", "The onsets share the error of HSE06's gap. In our tests on 44 magnetic insulators of 3d metals, HSE06 missed the measured gap, mostly an edge of absorption, by 0.7 eV on average, and was usually too wide.", "The remaining notes are on the crystal's structure and ground state.", "The crystal's structure is within 0.1 Å of space group P312.", "In our tests on five chlorides and bromides, the gap in r²SCAN with a U was up to 1.5 eV too narrow.", "r²SCAN+U+rVV10 can choose the wrong magnetic order, or give one to a crystal that really has none.", "With a U, an order of the d orbitals can distort a crystal far more than it really does."], "caution": "The crystal's structure or ground state is in some doubt; see the notes after the results.", "structure": {"cell": {"a": 6.465, "b": 11.199, "c": 6.898, "beta": 90.22}, "sites": [["Tl", "2a", 0, 0, 0], ["Fe", "2b", 0, 0.6663, 0.5], ["Sc", "2b", 0, 0.3316, 0.5], ["Cl", "4c", 0.1264, 0.5002, 0.706], ["Cl", "4c", 0.1842, 0.8139, 0.7048], ["Cl", "4c", 0.1859, 0.1874, 0.7102]], "relaxed_in": "r²SCAN+U+rVV10 (U = 2.5 eV on Fe)", "starting_structure": "a calculated one from the Alexandria database"}, "values": {"refractive_index_at_long_wavelengths": 1.86, "electronic_permittivity": 3.45, "refractive_index_at_589_nm": 1.91, "refractive_index_at_589_nm_by_polarisation": {"at 20° from a": 1.9, "along b": 1.9, "at 20° from c": 1.92}, "birefringence_at_long_wavelengths": 0.017, "birefringence_at_589_nm": 0.02, "abbe_number": 24, "onset_of_direct_absorption_at_1_per_μm_eV": 3.89, "onset_above_band_gap_eV": 0.19, "onset_of_direct_absorption_at_10_per_μm_eV": 4.46, "direct_absorption_at_589_nm_per_μm": 0, "efficiency_of_an_ideal_solar_cell_0.5_μm_thick_by_direct_absorption_percent": 0.2}, "ground_state": {"method": "r²SCAN+U+rVV10", "program": "dft", "energy_above_hull_meV_per_atom": 25, "magnetic_order": "antiferromagnetic", "kind_of_order_is_decided_in_this_method": false}, "notes_on_the_results": {"notes": ["Every transition is moved up by 0.65 eV, which makes the least direct gap 3.71 eV, as in HSE06. That is also its band gap, to within 0.02 eV.", "The transition across r²SCAN+U+rVV10's least direct gap is forbidden or nearly so: its Kane energy 2|p|²/m is under 0.01 eV. The first transition at that point whose mean Kane energy is 1 eV or more lies 1.95 eV higher.", "Some polarisation reaches 1 per μm at 3.85 eV, and at 3.97 eV all of them do, a spread of 0.12 eV. The first polarisation lies nearly perpendicular to the ac plane and the last at 40° from c, 90° apart.", "Up to 11 eV, the mean ε₂, smoothed by 0.1 eV, has peaks of 0.97 at 4.5 eV, 3.3 at 5.6 eV and 4.5 at 7.3 eV.", "The remaining notes are on the crystal's structure and ground state.", "The crystal's relaxation began in space group P312 with 9 atoms in the primitive cell, and didn't keep that symmetry.", "The magnetic order is undecided, since the lowest states are too close to rank with confidence.", "The gap depends on the order: in r²SCAN+U+rVV10 and on the same k-points, another state, with a net moment of 4.0 μB per formula unit, has a gap that is 0.06 eV narrower."]}, "run_times": {"this_property": ["HSE06 single point with band energies (18 atoms, 12 k-points, bands at 7 k-points, spin-polarised): 3.7 min on 16 vCPUs (Intel Xeon).", "r²SCAN+U+rVV10 single point with independent-particle optics (18 atoms, 72 k-points, 36-point k-mesh for the optics, 191 bands, k·p interpolation between the k-points, spin-polarised): 3.2 min on 16 vCPUs (Intel Xeon).", "r²SCAN+U+rVV10 single point with independent-particle optics (18 atoms, 72 k-points, 1 k-point for the optics, 58 empty bands, spin-polarised): 1.9 min on 16 vCPUs (Intel Xeon).", "Together these used 2.4 vCPU-hours."]}}